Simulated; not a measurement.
{"formula": "CeC2", "space_group": "I4/mmm", "property": "relaxed structure and ground state", "method": {"name": "LDA", "program": "dft", "in_general": "The crystal is relaxed with density functional theory in a plane-wave PAW code, using LDA, the local density approximation, with spin. DFT starts from a learned potential's guess (PET-MAD or PET-OMat) where that lies near the starting structure, and from the starting structure too where the guess goes far. A few collinear magnetic orders are tried wherever a moment survives, and the relaxation keeps the starting symmetry unless such an order lowers it. All this is at 0 K, for perfectly ordered crystals, without zero-point energy, spin–orbit coupling, a Hubbard U or long-range dispersion forces.", "caveats": ["Its PAW files were made for PBE, and in tests two programs' LDA formation energies typically differed by 0.01 eV per atom, and by 0.02 in oxides."]}, "notes": ["Ce's 4f electrons are in the valence. Functionals often place such levels poorly, and we haven't tested LDA on them."], "structure": {"cell": {"a": 3.679, "c": 6.219}, "sites": [["Ce", "2a", 0, 0, 0], ["C", "4e", 0, 0, 0.3952]], "relaxed_in": "LDA", "starting_structure": "a measured one from the Crystallography Open Database", "before_relaxation": {"space_group": "I4/mmm", "cell": {"a": 3.875, "c": 6.477}, "sites": [["Ce", "2a", 0, 0, 0], ["C", "4e", 0, 0, 0.4011]]}}, "values": {"volume_Å3_per_atom": 14.03, "density_g_per_cm3": 6.48, "formation_energy_eV_per_atom": -0.087, "band_gap_eV": 0.0, "magnetic_order": "none"}, "measured": ["Measured at an unlisted temperature: a = 3.875 Å and c = 6.477 Å (Atoji, Journal of Chemical Physics 46, 1891, 1967; COD 1528322). The relaxed volume is 13.4% smaller. In the measured cell, the relaxed fractional coordinates put every atom within 0.04 Å of its measured place."], "notes_on_the_results": {"notes": ["Relaxed CeC₂: space group I4/mmm, 3 atoms in the primitive cell, 14.03 Å³ per atom, 6.48 g/cm³", "Neighbours: Ce has 10 C (2 at 2.46 and 8 at 2.68 Å) and 4 Ce at 3.68 Å. C has 1 C at 1.30 Å and 5 Ce (1 at 2.46 and 4 at 2.68 Å).", "DFT ends in this structure both from the starting structure and from a learned potential's guess.", "Formation energy: −0.087 eV per atom, from fcc Ce (space group Fm-3m) and graphite (space group P6_3/mmc).", "Magnetism: no moments. No lower state came from starting with parallel or opposed spins.", "Band gap (LDA): none, so it is a metal. The density of states at the Fermi level, averaged over about 0.1 eV, is 1.07 per eV per atom."]}, "run_times": {"this_calculation": ["LDA single point, 11 runs: from 2 s (3 atoms, 800 k-points, light settings) to 19 s (6 atoms, 500 k-points, spin-polarised, light settings) on 4 vCPUs, summing to 76 s.", "LDA relaxation, 4 runs (3 atoms): from 6 s (864 k-points, 5 steps) to 42 s (5,488 k-points, 4 steps) on 4 vCPUs (Intel Xeon), summing to 85 s.", "LDA single point with band energies (3 atoms, 1,024 k-points, bands at 399 k-points): 6 s on 4 vCPUs (Intel Xeon).", "Together these used 11 vCPU-minutes."]}}